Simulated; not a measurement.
{"formula": "Ag2In2TeS3", "space_group": "C2", "property": "refractive index and optical absorption", "method": {"name": "r²SCAN+rVV10 by independent particles, moved to HSE06's gap, without excitons, local fields, phonons or spin–orbit coupling", "program": "dft", "known_error": "In our tests on 54 crystals with direct gaps over 1.2 eV, it missed the refractive index measured below the gap by 3% on average, while Abbe numbers were about a quarter too high, and absorption near the edge was often only half the measured."}, "notes": ["If p, d or f levels of Te form a band edge, spin–orbit coupling mixes them, which can shrink the spread between polarisations.", "The onsets share the error of HSE06's gap. In our tests on 80 compounds of Cu or Ag, HSE06 missed the measured gap by 0.35 eV on average, and was usually too narrow.", "The remaining notes are on the crystal's structure and ground state.", "r²SCAN+rVV10 puts Cu's and Ag's filled d levels too high, so such a compound's gap is typically 0.6 to 1.1 eV too narrow, and can close."], "caution": "Some of these results are doubtful; see the notes after them.", "structure": {"cell": {"a": 13.008, "b": 5.934, "c": 6.09, "beta": 116.73}, "sites": [["Ag", "4c", 0.1423, 0, 0.8636], ["In", "4c", 0.1276, 0.4637, 0.3884], ["Te", "2a", 0, 0.7439, 0], ["S", "2b", 0, 0.2299, 0.5], ["S", "4c", 0.2489, 0.2187, 0.2668]], "relaxed_in": "r²SCAN+rVV10", "starting_structure": "a calculated one, made by putting other elements into a structure from the Materials Project or the Crystallography Open Database and relaxing it with the learned potential PET-OMat"}, "values": {"refractive_index_at_long_wavelengths": 2.63, "electronic_permittivity": 6.93, "refractive_index_at_589_nm": 2.86, "refractive_index_at_589_nm_by_polarisation": {"nearly perpendicular to the bc plane": 2.79, "along b": 2.87, "at 8° from c": 2.9}, "birefringence_at_long_wavelengths": 0.052, "birefringence_at_589_nm": 0.108, "abbe_number": null, "onset_of_direct_absorption_at_1_per_μm_eV": 1.43, "onset_above_band_gap_eV": 0.11, "onset_of_direct_absorption_at_10_per_μm_eV": 2.65, "direct_absorption_at_589_nm_per_μm": 6.2, "efficiency_of_an_ideal_solar_cell_0.5_μm_thick_by_direct_absorption_percent": 30.3}, "ground_state": {"method": "r²SCAN+rVV10", "program": "dft", "energy_above_hull_meV_per_atom": 43, "magnetic_order": "none"}, "notes_on_the_results": {"notes": ["Every transition is moved up by 0.59 eV, which makes the least direct gap 1.32 eV, as in HSE06. That is also its band gap.", "The transition across r²SCAN+rVV10's least direct gap, at Γ, is allowed: its Kane energy 2|p|²/m is 2.1 eV, as a mean over polarisations. Another strong transition lies only 0.13 eV higher, and isn't counted.", "Some polarisation reaches 1 per μm at 1.34 eV, and at 1.58 eV all of them do, a spread of 0.24 eV.", "Up to 8 eV, the mean ε₂, smoothed, has peaks of 5.1 at 4.0 eV and 8.6 at 7.0 eV.", "Light of 589 nm lies above the direct gap, so the index there is the real part of a complex one, which we haven't tested and which can change fast with the wavelength. The mean index rises by 0.0664 from 656 to 486 nm, for an Abbe number of 27.9, which doesn't count, since the crystal absorbs at or near those wavelengths.", "Sunlight (AM1.5G) offers 35.5 mA/cm² above the band gap of 1.32 eV, of which a film 500 nm thick on a mirror, with no reflection at its front, absorbs 32.2. With only the radiative loss of a perfect absorber with that gap, a film's efficiency would be 30.3%.", "Spin–orbit coupling, which is left out, narrows the least direct gap by 0.05 eV, and may move the onsets by as much."]}, "run_times": {"this_property": ["HSE06 single point with band energies (8 atoms, 75 k-points, bands at 2 k-points): 83 s on 16 vCPUs (AMD EPYC).", "r²SCAN+rVV10 single point with independent-particle optics, 2 runs (8 atoms, 147 k-points): 55 s (1 k-point for the optics, 13 empty bands) and 11 min (39 empty bands) on 4 vCPUs (Intel Xeon).", "Together these used 70 vCPU-minutes."]}}